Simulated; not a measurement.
{"property": "capture of carriers at a defect's level", "host": "α-Al₂O₃", "formula": "Al2O3", "space_group": "R-3c", "defect": "C on a site of O next to Zr on a site of Al", "symbol": "C_O–Zr_Al", "level": "(0/-1)", "series": ["Capture at the levels of C_O–Zr_Al in α-Al₂O₃", "Capture at the (0/-1) level of C_O in α-Al₂O₃, alone and with a neighbouring defect", "Capture at the (0/-1) level of Zr_Al in α-Al₂O₃, alone and with a neighbouring defect"], "method": "Every value is calculated by DFT, and not measured, in our plane-wave PAW DFT code. Each is under its method's name: the screened hybrid HSE06; DD-r²SCAN, which is r²SCAN with a share of 1/ε∞ = 0.322 of unscreened exact exchange; the middle-range hybrid HISS; or plain r²SCAN, whose gap is too narrow. The cell has 190 sites, on r²SCAN's lattice, with one mean-value k-point and smooth cutoffs centred on 510 eV (HSE06 and HISS) and 540 eV (DD-r²SCAN and r²SCAN). Each charge's start came from a search of many sites, shapes and spins in r²SCAN and HSE06, on an earlier build. HSE06 relaxed those starts. To find two states that a downhill path joins, one charge's structure is then given the other charge and relaxed. Each method relaxed both states at those spins, and followed each along the line through the minima, with closed shells kept unpolarised. Lower electronic states were searched for at both minima's structures, and not at the other points. The points take a looser SCF tolerance than the default, which moved a test's energy by under 0.2 meV. Where the carrier leaves its orbital on the defect, the difference of the two curves is extended as a straight line. Levels have Kumagai and Oba's correction (Phys. Rev. B 89, 195205), and count from that method's own band edges. The ions beyond the cell are added, as a second vibration that a point charge displaces, to the relaxation energies, Huang–Rhys factors, light, barriers and cross-sections. Cross-sections follow Alkauskas, Yan and Van de Walle (Phys. Rev. B 90, 075202), on each method's anharmonic curves. All take HSE06's electron–phonon coupling with the bands within 26 meV of the edge, uncorrected for the cell's charge, and a point charge's Sommerfeld factor at HSE06's harmonic mean mass. That analysis is by our own code. There is no spin–orbit coupling, dispersion term, vibrational entropy or narrowing of the gap by vibrations.", "lab_check": {"result": "This kind missed most of the marks that were set before it was compared with measurements. Only its levels passed. The figures are HSE06's, mostly for Si, Ge and GaN, and no gate oxide or silicon nitride was checked.", "levels": "Passed in HSE06 and DD-r²SCAN, and missed in the other two. 55 of 57 were found, and missed by 0.13 eV on average (10% of the gap), and by up to 0.67. DD-r²SCAN's missed by 0.13, HISS's by 0.18 and r²SCAN's by 0.28. Differences within a host missed by 0.14 eV, which is 90% of their mean size, though those over 0.2 eV had the right sign in 93% of pairs. The only three in oxides (Ga₂O₃ and ZnO) were all about 0.4 eV too shallow (34 to 71% of their depth). HSE06's gaps of GaN and AlN are 8% too narrow, and the other hybrids' 5 to 16% too wide. Oxides' gaps may be further off.", "relaxation_energies": "Missed. 20 were too large by 0.17 eV on average (53% of the measured mean), as an offset and not a factor, and the other hybrids' were larger still. In GaN about 0.07 eV of that comes from how the measured ones are defined. Changes within a host were good to 28%, and those over 0.1 eV had the right sign in 96% of pairs. Ten phonon energies were 37% too low, largely as they leave out the ions beyond the cell.", "light": "Missed. All 16 energies were too low, by 0.45 eV on average (17%; DD-r²SCAN's missed by 12% and HISS's by 11%) and by up to 1.3 in ZnO, though changes over 0.2 eV within a host all had the right sign. Ten widths in GaN were within 11% on average, but their order was unreliable.", "cross_sections": "Missed badly. 30 of 44 got a value. The 16 that release under three times their relaxation energy were off by a median factor of 10, and by up to 10⁵. The other 14 were off by a median factor of about 6,000, and by up to 10¹⁰ or more, nearly all too low, as were all 7 at attractive centres.", "barriers": "Missed. The cross-sections' own had a value for only 11, which missed by 0.02 eV on average, or as much as their size. Of the 16 classical barriers on the curves, 8 were under 0.1 eV, and the rest were 0.12 to 2.3 eV. So a high barrier or a small cross-section here doesn't show that the real capture is slow."}, "known_error": "A random sample, of 69 levels of 25 defects, was repeated in HSE06 in a cell about twice as large, at one k-point. In gaps over 2 eV the levels moved by 0.3% of the gap on average, the relaxation energies by 1.5% of their mean and the barriers by 5% of theirs. In narrower gaps those were 1.3%, 7% and 27%, the last mostly in a few cases. Cross-sections typically moved under twofold, but at worst by over 10⁵ (in Ge). By the later, fuller set of those repeats, about one in nine distances between the minima, and one in seven Huang–Rhys factors, moved by 10% or more. Searching 26 crossings in all coordinates changed their barriers by about 20% of their mean, and lowered 5 by over 0.1 eV. In a small cell, VASP's HSE06 repeated 172 sums of the two relaxation energies to 0.3% of their mean in the wider gaps, and to 0.5% in the narrower. In one more it ended in another electronic state, and was 55% higher. A barrier that rests on an extended curve is rough. Searching 61 defects again, with three times the random moves, found a lower state at 7 of their 183 stable charges (4%).", "definitions": "Q is the mass-weighted distance along the straight line from the higher charge's minimum (x = 0) to the lower's (x = 1). A charge's relaxation energy is its energy at the other's structure above its own minimum. Its phonon energy is from the cell's curvature along Q about that minimum, and its Huang–Rhys factor counts the phonons in its relaxation. A barrier on the curves is the least classical energy at which the two states meet, with the carrier at its band's edge. Tunnelling or a crossing off the line can make a real activation energy far lower, and a repulsive centre's field adds to it. Marcus's is (released − λ)²/4λ, for the mean relaxation energy λ, where the two are within twofold. A capture is inverted if it releases more than the final charge's relaxation energy. Light's energies are vertical ones, between the level and that band's edge. They're given where they lie in the gap and both charges keep the carrier on the defect, and don't show that it glows. A width is at half height, for a Gaussian. It takes one vibration along the line for all those in the cell, and so is narrower than they would give wherever soft and stiff ones both take part. A cross-section is for direct capture by many phonons alone, into one final structure, and is the coefficient over √(3kT/m), with the density-of-states mass. It leaves out capture through excited or hydrogen-like states, other vibrations, Auger capture and light, so a real one can be far larger. The carrier is taken to be in its band, though many oxides trap holes by themselves. A host's atom between the sites, with an empty site beside it, has sometimes just swung aside by about 1 Å, with its bonds whole. A small v is a vacancy.", "band_gap_eV": {"HSE06": 8.11, "DD-r²SCAN": 10.15, "HISS": 9.45, "r²SCAN": 7.15}, "level_above_valence_band_eV": {"HSE06": 4.53, "DD-r²SCAN": 5.72, "HISS": 5.26, "r²SCAN": 3.82}, "distance_between_the_minima_u½Å": {"HSE06": 1.12, "DD-r²SCAN": 1.15, "HISS": 1.14, "r²SCAN": 1.13}, "longest_move_of_an_atom_Å": {"HSE06": 0.09, "DD-r²SCAN": 0.1, "HISS": 0.1, "r²SCAN": 0.09}, "part_of_each_relaxation_energy_from_ions_beyond_the_cell_eV": 0.39, "states": [{"charge": 0, "net_spin_μB": 1, "structure_in_HSE06": "One C lies on a 4-fold site of O, with 3 Al at 1.92 to 2.01 Å and 1 Zr at 2.04 Å. One Zr lies on a 6-fold site of Al, with 5 O at 2.00 to 2.18 Å and 1 C at 2.04 Å. Those two atoms are 2.04 Å apart.", "relaxation_energy_eV": {"HSE06": 1.14, "DD-r²SCAN": 1.2, "HISS": 1.21, "r²SCAN": 1.11}, "phonon_energy_meV": {"HSE06": 71, "DD-r²SCAN": 72, "HISS": 72, "r²SCAN": 69}, "Huang_Rhys_factor": {"HSE06": 14.0, "DD-r²SCAN": 15.0, "HISS": 15.0, "r²SCAN": 14.0}}, {"charge": -1, "net_spin_μB": 0, "structure_in_HSE06": "One C lies on a 4-fold site of O, with 3 Al at 1.86 to 1.95 Å and 1 Zr at 1.96 Å. One Zr lies on a 6-fold site of Al, with 1 C at 1.96 Å and 5 O at 2.00 to 2.21 Å. Those two atoms are 1.96 Å apart.", "relaxation_energy_eV": {"HSE06": 1.15, "DD-r²SCAN": 1.2, "HISS": 1.21, "r²SCAN": 1.12}, "phonon_energy_meV": {"HSE06": 71, "DD-r²SCAN": 72, "HISS": 72, "r²SCAN": 69}, "Huang_Rhys_factor": {"HSE06": 14.0, "DD-r²SCAN": 15.0, "HISS": 15.0, "r²SCAN": 14.0}}], "electron_capture": {"reaction": "C_O–Zr_Al(0) + e⁻ → C_O–Zr_Al(-1)", "centre": "neutral", "energy_released_eV": {"HSE06": 3.58, "DD-r²SCAN": 4.42, "HISS": 4.18, "r²SCAN": 3.33}, "Marcus's_barrier_eV": {"HSE06": 1.3, "DD-r²SCAN": 2.16, "HISS": 1.83, "r²SCAN": 1.1}, "emitted_light_eV": {"HSE06": 2.44, "DD-r²SCAN": 3.22, "HISS": 2.97, "r²SCAN": 2.21}, "its_width_at_0_K_eV": {"HSE06": 0.73, "DD-r²SCAN": 0.75, "HISS": 0.75, "r²SCAN": 0.72}, "absorbed_light_that_frees_the_carrier_eV": {"HSE06": 4.72, "DD-r²SCAN": 5.62, "HISS": 5.39, "r²SCAN": 4.44}, "doubts_on_the_cross_section": "In HSE06 the capture releases over three times its relaxation energy, where one vibration gives far too little, and other routes usually take over. With the coupling at C_O–Zr_Al(0) instead, HSE06 gives 2.7e-24 cm².", "direct_multiphonon_cross_section_at_300_K_cm²": {"HSE06": 5.1e-23, "DD-r²SCAN": "under 1e-24", "HISS": "under 1e-24", "r²SCAN": 6.3e-22}, "in_HSE06": {"coupling_eV_per_u½Å": 0.048, "coupling_taken_at": "C_O–Zr_Al(-1)", "Sommerfeld_factor_at_300_K": 1.0, "coefficient_at_300_K_cm³_per_s": 9.7e-16, "cross_section_cm²": {"150 K": 3.4e-23, "450 K": 1.8e-22}, "its_activation_energy_near_300_K_eV": 0.05}}, "hole_capture": {"reaction": "C_O–Zr_Al(-1) + h⁺ → C_O–Zr_Al(0)", "centre": "attractive", "energy_released_eV": {"HSE06": 4.53, "DD-r²SCAN": 5.72, "HISS": 5.26, "r²SCAN": 3.82}, "barrier_on_the_curves_eV": {"HSE06": "over 2.5", "DD-r²SCAN": "over 2.5", "HISS": "over 2.5"}, "Marcus's_barrier_eV": {"HSE06": "over 2.5", "DD-r²SCAN": "over 2.5", "HISS": "over 2.5", "r²SCAN": 1.64}, "emitted_light_eV": {"HSE06": 3.39, "DD-r²SCAN": 4.53, "HISS": 4.06, "r²SCAN": 2.71}, "its_width_at_0_K_eV": {"HSE06": 0.72, "DD-r²SCAN": 0.74, "HISS": 0.75, "r²SCAN": 0.71}, "absorbed_light_that_frees_the_carrier_eV": {"HSE06": 5.68, "DD-r²SCAN": 6.93, "HISS": 6.48, "r²SCAN": 4.94}, "doubts_on_the_cross_section": "In HSE06 the capture releases over three times its relaxation energy, where one vibration gives far too little, and other routes usually take over. An attractive centre often captures much faster through its hydrogen-like states.", "direct_multiphonon_cross_section_at_300_K_cm²": {"HSE06": "under 1e-24", "DD-r²SCAN": "under 1e-24", "HISS": "under 1e-24", "r²SCAN": 1.1e-24}, "in_HSE06": {"coupling_eV_per_u½Å": 0.012, "coupling_taken_at": "C_O–Zr_Al(0)", "Sommerfeld_factor_at_300_K": 15.0}}, "agreement_between_methods": {"the_level_lies": {"in the gap's upper half": "HSE06, DD-r²SCAN, HISS and r²SCAN"}, "the_lower_barrier_on_the_curves_is": {"the electron's": "HSE06, DD-r²SCAN, HISS and r²SCAN"}, "the_electron's_capture_is": {"inverted": "HSE06, DD-r²SCAN, HISS and r²SCAN"}, "the_hole's_capture_is": {"inverted": "HSE06, DD-r²SCAN, HISS and r²SCAN"}, "range_of_λ_among_the_hybrids_as_percent_of_its_mean": 6}, "atoms_in_HSE06": {"orbital_that_takes_the_carrier": "By Löwdin's projections at x = 0.5 and one k-point, which can make like atoms differ, it has 62% on C1 (mostly p) and 16% on Zr1 (mostly d), and 0% on the half of the atoms that is furthest from the defect.", "bonds_and_near_distances_that_change_most_Å_from_0_to_-1": ["O3–Zr1 2.080 → 2.170", "C1–Zr1 2.043 → 1.959", "Al2–O7 1.903 → 1.976", "Al2–O6 2.013 → 2.079", "Al3–C1 2.012 → 1.948", "Al1–C1 1.921 → 1.863"], "columns": "atom | place at x = 0, in Å from the defect's middle | move to x = 1, in Å | moments at x = 0 and 1, in μB | Bader charges likewise", "nearest_atoms": ["C1 | -0.34 -0.63 0.73 | -0.02 0.06 -0.05 | 0.57 0.00 | -2.04 -2.54", "Zr1 | 0.34 0.63 -0.73 | -0.02 -0.04 -0.01 | 0.13 0.00 | 2.53 2.41", "Al1 | -2.11 -0.65 1.48 | 0.05 0.01 -0.04 | 0.04 0.00 | 2.55 2.54", "Al2 | 0.37 -2.16 -0.24 | -0.02 0.04 0.08 | 0.04 0.00 | 2.55 2.54", "O1 | 1.20 -0.91 -1.67 | 0.02 -0.03 -0.01 | 0.00 0.00 | -1.61 -1.62", "Al3 | 0.28 0.77 2.02 | -0.01 -0.06 -0.03 | 0.03 0.00 | 2.56 2.55", "O2 | -1.47 0.86 -1.59 | -0.02 0.03 -0.04 | 0.01 0.00 | -1.62 -1.64", "O3 | 1.35 2.24 -1.57 | 0.02 0.06 0.00 | 0.03 0.00 | -1.63 -1.67", "O4 | 1.94 0.83 0.66 | 0.02 0.00 0.00 | 0.00 0.00 | -1.64 -1.66", "O5 | -0.46 2.10 0.67 | 0.00 0.03 -0.02 | 0.01 0.00 | -1.66 -1.67", "O6 | -1.11 -2.04 -1.60 | -0.01 -0.02 -0.02 | 0.01 0.00 | -1.73 -1.73", "O7 | 1.08 -3.33 -1.56 | -0.01 -0.01 0.02 | 0.00 0.00 | -1.72 -1.72"]}, "curves_in_HSE06": {"columns": "x | Q in u½Å | the cell's energy in eV above its own minimum, of C_O–Zr_Al(0) | of C_O–Zr_Al(-1). Brackets mark a point that the curve leaves out, as one charge's electrons are changing their state there or before it, and a dash one that wasn't obtained.", "points": ["-1.85 | -2.06 | 2.602 | 6.042", "-1.36 | -1.52 | 1.402 | 4.161", "-0.89 | -1.00 | 0.602 | 2.683", "-0.43 | -0.48 | 0.141 | 1.542", "0.00 | 0.00 | 0.000 | 0.753", "0.25 | 0.28 | 0.047 | 0.424", "0.50 | 0.56 | 0.187 | 0.189", "0.75 | 0.84 | 0.420 | 0.047", "1.00 | 1.12 | 0.744 | 0.000", "1.43 | 1.60 | 1.519 | 0.140", "1.89 | 2.11 | 2.638 | 0.601", "2.36 | 2.64 | 4.077 | 1.401", "2.85 | 3.19 | 5.894 | 2.602"]}, "host_crystal": {"primitive_cell_Å": ["-4.7596 0.0000 0.0000", "2.3798 -4.1219 0.0000", "-2.3798 1.3740 4.3321"], "supercell_matrix": [[-2, -3, -1], [0, 2, -1], [3, 0, -1]], "nearest_image_Å": 12.7, "means_over_directions_in_r²SCAN": {"optical_permittivity": 3.1, "static_permittivity": 10.1, "mean_longitudinal_optical_phonon_meV": 108}, "masses_of_one_band_and_valley_in_HSE06": {"electron": {"density_of_states": 0.38, "harmonic_mean": 0.38}, "hole": {"density_of_states": 2.1, "harmonic_mean": 0.9}}}, "run_times": ["HSE06 relaxation and search for lower electronic states in our DFT code, 3 runs (190 atoms): 19 to 33 s each on one H100.", "HSE06 in our DFT code: both charges' relaxations, the points of both curves, and the searches for lower electronic states (190 atoms): 161 s on one H100.", "HSE06 relaxation of the perfect supercell, and band edges in the primitive cell, in our DFT code (190 atoms): 22 s on one H200.", "HSE06 electron–phonon couplings with the band edges in our DFT code (190 atoms): 117 s on one H100.", "DD-r²SCAN in our DFT code: both charges' relaxations, the points of both curves, and the searches for lower electronic states (190 atoms): 221 s on one H100.", "DD-r²SCAN relaxation of the perfect supercell, and band edges in the primitive cell, in our DFT code (190 atoms): 14 s on one H200.", "HISS in our DFT code: both charges' relaxations, the points of both curves, and the searches for lower electronic states (190 atoms): 252 s on one H100.", "HISS relaxation of the perfect supercell, and band edges in the primitive cell, in our DFT code (190 atoms): 28 s on one H200.", "r²SCAN in our DFT code: both charges' relaxations, the points of both curves, and the searches for lower electronic states (190 atoms): 739 s on 32 vCPUs (AMD EPYC 9755).", "r²SCAN relaxation of the perfect supercell, and band edges in the primitive cell, in our DFT code (190 atoms): 12 s on 32 vCPUs (AMD EPYC)."]}